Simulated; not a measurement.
{"film": "amorphous Ga–Zn oxide (Ga:Zn = 1:1)", "defect": "one added H", "method": "Plane-wave PAW DFT in VASP 6.6.1, with the potentials In_d, Ga_d_GW, Zn, O and H, at 450 eV, in a periodic amorphous cell of about 72 metal atoms, made self-consistent at the one k-point (¼, ¼, ¼). Each run begins with a rough one in PBEsol, which in a charged cell gives a BRMIX warning, as it starts from neutral atoms. Every run is a single point at a structure that r²SCAN relaxed in our DFT code, in a cell that a learned potential had quenched. A defect's structure is a minimum from a search about one site. It needn't be the lowest there, nor its charge the stable one. The cell has one defect for about 100 O, and a uniform background cancels any charge. Its O are matched to the perfect film's by the least movement, which also names any vacant site, and a distance from the defect is from the nearest of that site and its H. The O K edge is the absorption of X-rays by one O's 1s electron, in the dipole approximation, as the mean of three polarisations. The cell is made self-consistent, without spin, with a whole 1s electron or half of one taken from that O and from the cell, in the meta-GGA r²SCAN or LAK. With that density held, the empty levels are found at four special k-points. A line's energy is its level, plus the cost in total energy of the whole hole in the same functional, plus one constant for each method, which puts crystalline ZnO's highest peak at 537.6 eV, the median of seven published spectra, which span 1.1 eV. Lines are Gaussians, 1 eV wide at half height, and there are no vibrations or excitations of a second electron. Everything is for 528 to 548 eV. The edge is where the cross-section first reaches 0.25 Mb, the mean energy is weighted by it, and a peak is a maximum that stands out by 3% of the highest. An initial-state shift is the depth of r²SCAN's 1s level with no hole, less the mean in the perfect cell. For that, the levels of the half of the atoms that lie furthest from the defect are aligned with the perfect cell's. The O is the hydroxyl's, or at a vacancy the one within 4 Å whose level the vacancy changes most, up or down. It's compared with the O at the same site of the perfect film. A film's spectrum would be the mean over all its O. The initial-state shifts aren't corrected for the charged defect's periodic images or background. In, Ga and Zn count as bonded to O within 2.65, 2.35 and 2.5 Å, and to H within 2.45, 2.2 and 2.25, and H to O within 1.3.", "film's_making": "The film is modelled by 8 cubic, periodic and stoichiometric cells of 162 atoms, with no surface and no hydrogen of their own. A learned potential cooled each from a melt, at 10 K/ps from 1,900 to 700 K, at no pressure. r²SCAN relaxed the cells to zero pressure, though a cube keeps a shear stress of about 1 GPa, and aged them: it put a vacancy (neutral, and +2) or a proton at each O, or a hydride beside each metal atom, relaxed, undid that and relaxed again, and kept any form that was over 0.04 eV lower with no O–O or metal–metal bond. A wider search can still find lower ones. A sputtered or ALD film isn't made so, and its structure may differ.", "known_errors": "At three sites in r²SCAN with a whole hole, a 3×3×3 mesh in place of the four k-points changed the cross-section by 1% on average, and moved the edge and peaks by at most 0.1 eV, though a faint peak can come or go. No larger cell was tried, and no second code has repeated a spectrum.", "lab_check": "Six measured peaks of crystalline β-Ga₂O₃, In₂O₃ and Mg(OH)₂ were compared with our nearest ones. On the scale that we had fixed beforehand, from the highest peaks of ZnO and MgO, r²SCAN's with a whole hole were 1.0 eV off on average, or 30% of the peaks' spacing, which misses our bar of 15%. That matched different peaks of MgO, so after seeing the spectra we set the scale here on ZnO alone. On it the miss is 0.5 eV (15%) with a whole hole in either functional, which is no fresh test. Half a hole does as well on the oxides, but gives no separate first peak in the hydroxide. The heights weren't checked, and we found no measured spectrum of a film like these or of a defect.", "series": "O K edges: added H atoms in amorphous Ga–Zn oxide (Ga:Zn = 1:1)", "cell": {"name": "cell 2, site 115", "atoms_with_no_defect": "Ga36 Zn36 O90", "side_Å": 12.53, "film's_density_g/cm³": 5.17}, "charge": "+1", "hydrogen_is": "a hydroxyl", "atoms_within_4_Å_of_the_defect_or_described_below,_by_their_numbers_in_this_cell,_xyz_in_Å": "H 162: 0.00 0.00 0.00; O 153: -0.44 -0.77 -0.53; O 136: 0.61 0.96 0.92; Ga 17: -1.62 -1.44 0.69; Zn 52: -0.99 0.46 -2.00; Ga 22: 2.03 -0.34 1.14; Ga 33: -0.63 1.17 2.27; O 130: 2.48 -0.57 -0.75; O 90: -2.06 -0.02 1.79; O 145: -1.37 2.15 -1.07; Zn 68: 0.25 2.83 0.09; Zn 66: 1.43 -1.34 -2.20; O 99: 1.04 -0.70 2.85; O 133: 0.44 -0.08 -3.19; O 122: -0.95 -2.87 1.68; O 137: -1.29 2.83 1.63; O 106: 2.48 -2.24 1.24; O 155: 2.07 2.86 -0.65; O 129: 1.03 -3.13 -1.44; Zn 50: -2.73 2.34 0.39; O 115: -3.07 -2.04 -0.24; O 91: 3.45 0.85 1.43; O 97: -2.53 -0.34 -2.89; Ga 34: 0.29 -2.36 3.07", "O": "atom 153", "is": "a hydroxyl's O", "neighbours_(and_how_many_O_each_metal_has)": "Ga at 1.83 Å (4 O), Zn at 2.00 Å (4 O); H at 1.035 Å", "from_the_defect_Å": 1.04, "in_the_perfect_film": "Ga at 1.77 Å (4 O), Zn at 1.93 Å (4 O), Zn at 2.06 Å (4 O)", "moved_from_there_Å": 0.39, "initial-state_shift_in_r²SCAN_eV": 0.51, "of_which_the_change_from_the_perfect_film_eV": 1.28, "absorption_in_the_perfect_film": {"cross-section_in_Mb_at_every_0.5_eV_from_528_eV": {"r²SCAN, whole hole": "0.00 0.00 0.00 0.00 0.01 0.04 0.10 0.19 0.30 0.45 0.58 0.72 0.80 0.75 0.75 0.84 0.82 0.79 0.82 0.73 0.66 0.74 0.86 0.82 0.67 0.54 0.50 0.48 0.44 0.39 0.35 0.35 0.41 0.48 0.46 0.44 0.42 0.36 0.30 0.27 0.29", "r²SCAN, half a hole": "0.00 0.00 0.00 0.00 0.02 0.06 0.12 0.19 0.30 0.39 0.50 0.66 0.74 0.74 0.79 0.82 0.86 0.97 0.95 0.77 0.71 0.89 1.06 1.01 0.86 0.78 0.74 0.66 0.55 0.47 0.43 0.46 0.55 0.56 0.54 0.55 0.49 0.40 0.35 0.35 0.37", "LAK, whole hole": "0.00 0.00 0.00 0.00 0.01 0.05 0.12 0.20 0.31 0.46 0.59 0.72 0.79 0.72 0.72 0.80 0.80 0.79 0.79 0.68 0.61 0.71 0.82 0.79 0.66 0.54 0.49 0.46 0.43 0.39 0.35 0.36 0.41 0.47 0.45 0.43 0.40 0.34 0.29 0.27 0.29"}, "peaks_in_eV_(and_Mb)": {"r²SCAN, whole hole": "534.0 (0.80), 535.6 (0.85), 536.9 (0.82), 539.1 (0.87), 544.6 (0.48)", "r²SCAN, half a hole": "536.7 (0.99), 539.1 (1.07), 544.3 (0.56)", "LAK, whole hole": "533.9 (0.79), 535.7 (0.81), 539.1 (0.82), 544.6 (0.47)"}, "edge_eV": {"r²SCAN, whole hole": 531.81, "r²SCAN, half a hole": 531.79, "LAK, whole hole": 531.75}, "mean_energy_eV": {"r²SCAN, whole hole": 538.75, "r²SCAN, half a hole": 539.13, "LAK, whole hole": 538.71}}, "absorption_with_the_defect": {"cross-section_in_Mb_at_every_0.5_eV_from_528_eV": {"r²SCAN, whole hole": "0.00 0.00 0.00 0.00 0.00 0.00 0.00 0.00 0.02 0.08 0.16 0.24 0.36 0.49 0.58 0.71 0.78 0.81 0.95 0.95 0.91 1.07 1.14 1.17 1.39 1.47 1.32 0.99 0.59 0.40 0.34 0.30 0.28 0.28 0.31 0.32 0.33 0.36 0.37 0.37 0.34", "r²SCAN, half a hole": "0.00 0.00 0.00 0.00 0.00 0.00 0.00 0.01 0.04 0.08 0.14 0.22 0.30 0.36 0.45 0.58 0.66 0.72 0.80 0.83 0.93 1.08 1.00 0.91 1.07 1.20 1.24 1.45 1.61 1.30 0.84 0.57 0.43 0.41 0.42 0.42 0.44 0.46 0.47 0.44 0.39", "LAK, whole hole": "0.00 0.00 0.00 0.00 0.00 0.00 0.00 0.00 0.02 0.08 0.15 0.23 0.34 0.46 0.56 0.69 0.77 0.77 0.89 0.95 0.92 1.03 1.09 1.13 1.38 1.48 1.30 1.00 0.60 0.40 0.33 0.29 0.28 0.29 0.31 0.31 0.32 0.35 0.37 0.37 0.34"}, "peaks_in_eV_(and_Mb)": {"r²SCAN, whole hole": "537.2 (0.98), 540.3 (1.48)", "r²SCAN, half a hole": "538.6 (1.09), 541.9 (1.61), 546.9 (0.47)", "LAK, whole hole": "540.3 (1.49)"}, "edge_eV": {"r²SCAN, whole hole": 533.53, "r²SCAN, half a hole": 533.67, "LAK, whole hole": 533.6}, "mean_energy_eV": {"r²SCAN, whole hole": 539.7, "r²SCAN, half a hole": 540.46, "LAK, whole hole": 539.74}}, "change_from_the_perfect_film_eV": {"edge": {"r²SCAN, whole hole": 1.72, "r²SCAN, half a hole": 1.88, "LAK, whole hole": 1.85}, "mean energy": {"r²SCAN, whole hole": 0.95, "r²SCAN, half a hole": 1.33, "LAK, whole hole": 1.02}}, "run_times": ["r²SCAN ground state, with core levels and field gradients, in VASP, 2 runs (162 to 163 atoms): 400 to 635 s each on 16 vCPUs (AMD EPYC, Intel Xeon).", "r²SCAN single point with a core hole, and its absorption at that density, in VASP, 2 runs (162 to 163 atoms): 1,569 to 1,682 s each on 16 vCPUs (Intel Xeon).", "r²SCAN single point with half a core hole, and its absorption at that density, in VASP, 2 runs (162 to 163 atoms): 1,127 to 1,753 s each on 16 vCPUs (Intel Xeon).", "LAK single point with a core hole, and its absorption at that density, in VASP, 2 runs (162 to 163 atoms): 1,735 s each on 16 vCPUs (AMD EPYC).", "LAK ground state, with core levels and field gradients, in VASP, 2 runs (162 to 163 atoms): 536 to 697 s each on 16 vCPUs (Intel Xeon)."]}